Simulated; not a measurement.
{"series": "Capture at the levels of N_O–v_Zn in crystalline InGaZnO₄, with Ga and Zn ordered in rows", "what_changes": "the charge", "about": "These values are gathered from the members' own records, and the series may have further members that aren't given here. A pair of members is compared in the methods that have both. The methods disagree on it if two put it in opposite orders, each by more than any stated margin, and it's otherwise too close to tell if one is within that margin. Signs are counted likewise. A percentage is null where the mean size is within the margin. Agreement between methods doesn't show that they're right.", "quantities": [{"quantity": "the level above the valence band, in eV", "methods_and_checks": ["DFT, in supercells of 120 to 224 sites, with the screened hybrid HSE06, r²SCAN with 1/ε∞ of exact exchange (DD-r²SCAN), the middle-range hybrid HISS and plain r²SCAN. Each has its own band edges and its own curves, along the line between the two charges' minima. A small v is a vacancy. HSE06's levels passed their lab check, missing 55 measured ones, mostly in Si, Ge and GaN, by 0.13 eV on average (10% of the gap), while HISS's and r²SCAN's failed it. HSE06's differences within a host missed by 0.14 eV, nearly their own mean size, its only three in oxides were about 0.4 eV too shallow, and no gate oxide or silicon nitride was checked."], "members": [{"member": "(+3/+2)", "note": "Its own record has further notes. In N_O–v_Zn(+3), N has left its site. In N_O–v_Zn(+2), N has left its site.", "HSE06": 1.63, "r²SCAN": 0.66}, {"member": "(+1/0)", "note": "0 is never the stable charge.", "HSE06": 2.33, "DD-r²SCAN": 2.96, "HISS": 2.88, "r²SCAN": 1.39}], "agreement": {"margin": 0.03, "all methods": {"on_each_member's_sign": {"agree": 2, "disagree": 0}, "on_each_pair's_order": {"disagree": 0}}, "r²SCAN against HSE06": {"on_each_member's_sign": {"agree": 2, "disagree": 0}, "on_each_pair's_order": {"disagree": 0}, "mean_difference": -0.955, "mean_absolute_difference_as_percent_of_the_mean_size": 48.2, "mean_absolute_difference_in_changes_between_members_as_percent_of_their_mean_size": 4.3}}}, {"quantity": "the mean of the two charges' relaxation energies, in eV", "methods_and_checks": ["DFT, in supercells of 120 to 224 sites, with the screened hybrid HSE06, r²SCAN with 1/ε∞ of exact exchange (DD-r²SCAN), the middle-range hybrid HISS and plain r²SCAN. Each has its own band edges and its own curves, along the line between the two charges' minima. A small v is a vacancy. These missed their lab check: 20 in HSE06, mostly in GaN, were too large by 0.17 eV on average (53% of their mean), as an offset and not a factor, though changes within a host were good to 28%."], "members": [{"member": "(+3/+2)", "note": "Its own record has further notes. In N_O–v_Zn(+3), N has left its site. In N_O–v_Zn(+2), N has left its site. HSE06's and r²SCAN's rest on an extended curve.", "HSE06": 1.48, "r²SCAN": 1.24}, {"member": "(+1/0)", "note": "0 is never the stable charge. HSE06's and r²SCAN's rest on an extended curve.", "HSE06": 1.39, "DD-r²SCAN": 1.49, "HISS": 1.56, "r²SCAN": 1.21}], "agreement": {"margin": 0.03, "all methods": {"on_each_member's_sign": {"agree": 2, "disagree": 0}, "on_each_pair's_order": {"agree": 0, "disagree": 0}}, "r²SCAN against HSE06": {"on_each_member's_sign": {"agree": 2, "disagree": 0}, "on_each_pair's_order": {"agree": 0, "disagree": 0}, "mean_difference": -0.21, "mean_absolute_difference_as_percent_of_the_mean_size": 14.6, "mean_absolute_difference_in_changes_between_members_as_percent_of_their_mean_size": 66.7}}}, {"quantity": "the classical barrier to capturing an electron, in eV, where the level is in the gap and the curves give one under 2.5", "methods_and_checks": ["DFT, in supercells of 120 to 224 sites, with the screened hybrid HSE06, r²SCAN with 1/ε∞ of exact exchange (DD-r²SCAN), the middle-range hybrid HISS and plain r²SCAN. Each has its own band edges and its own curves, along the line between the two charges' minima. A small v is a vacancy. These missed their lab check: half of 16 in HSE06 were 0.12 to 2.3 eV where the measured activation energy is under 0.09, so a high one doesn't show that the real capture is slow."], "members": [{"member": "(+3/+2)", "note": "Its own record has further notes. In N_O–v_Zn(+3), N has left its site. In N_O–v_Zn(+2), N has left its site. HSE06's and r²SCAN's rest on an extended curve.", "HSE06": 0.0, "r²SCAN": 0.01}, {"member": "(+1/0)", "note": "0 is never the stable charge.", "DD-r²SCAN": 0.03, "HISS": 0.03}]}, {"quantity": "the classical barrier to capturing a hole, in eV, where the level is in the gap and the curves give one under 2.5", "methods_and_checks": ["DFT, in supercells of 120 to 224 sites, with the screened hybrid HSE06, r²SCAN with 1/ε∞ of exact exchange (DD-r²SCAN), the middle-range hybrid HISS and plain r²SCAN. Each has its own band edges and its own curves, along the line between the two charges' minima. A small v is a vacancy. These missed their lab check: half of 16 in HSE06 were 0.12 to 2.3 eV where the measured activation energy is under 0.09, so a high one doesn't show that the real capture is slow."], "members": [{"member": "(+3/+2)", "note": "Its own record has further notes. In N_O–v_Zn(+3), N has left its site. In N_O–v_Zn(+2), N has left its site.", "HSE06": 0.01, "r²SCAN": 0.07}, {"member": "(+1/0)", "note": "0 is never the stable charge. DD-r²SCAN's and r²SCAN's rest on an extended curve.", "r²SCAN": 0.01}]}]}